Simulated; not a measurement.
{"series": "Interstitial Zn at the dislocations of Si", "what_changes": "the dislocation", "about": "These values are gathered from the members' own records, and the series may have further members that aren't given here. A pair of members is compared in the methods that have both. The methods disagree on it if two put it in opposite orders, each by more than any stated margin, and it's otherwise too close to tell if one is within that margin. Signs are counted likewise. A percentage is null where the mean size is within the margin. Agreement between methods doesn't show that they're right.", "quantities": [{"quantity": "the binding energy at the best place found, with the Fermi level at mid-gap unless a note says otherwise, in eV (positive for attraction)", "methods_and_checks": ["Plane-wave PAW DFT, on periodic arrays of dislocations 1 to 4 nm apart. r²SCAN relaxed the structures, and the other methods are single points. This kind of calculation missed its small check against measurements. In Si, r²SCAN binds neutral O 44% and neutral B 90% more strongly than measured, and neutral Au 53% more weakly, though measurements average over sites. A weaker check of sites, mostly against images of nitride alloys, passed with 9 of 10: in eight cases in GaN, AlN and diamond (four from one experiment) r²SCAN puts the solute on the observed side of the core, as its size alone would, and in GaN it picks the dislocation that gathers more Al, but not the one that gathers more Mg. Binding energies in other hosts, and the charge levels, are unchecked."], "members": [{"member": "30° Shockley partial", "note": "Its charge is 0 at the core and +1 in the perfect crystal.", "r²SCAN": 1.29, "HSE06": 1.37, "dielectric-dependent r²SCAN hybrid": 1.29}, {"member": "90° Shockley partial (double period)", "note": "Its charge is 0 at the core and +1 in the perfect crystal.", "r²SCAN": 1.07, "HSE06": 1.12, "dielectric-dependent r²SCAN hybrid": 1.06}, {"member": "90° Shockley partial (single period)", "note": "Its charge is 0 at the core and +1 in the perfect crystal. Its record lists doubts.", "r²SCAN": 0.99, "HSE06": 0.89, "dielectric-dependent r²SCAN hybrid": 1.02}, {"member": "Frank partial of interstitial type", "note": "Its charge is 0 at the core and +1 in the perfect crystal.", "r²SCAN": 1.34, "HSE06": 1.34, "dielectric-dependent r²SCAN hybrid": 1.38}, {"member": "Frank partial of vacancy type", "note": "Its charge is 0 at the core and +1 in the perfect crystal.", "r²SCAN": 1.43, "HSE06": 1.42, "dielectric-dependent r²SCAN hybrid": 1.46}, {"member": "perfect 60° dislocation (glide set)", "note": "Its charge is 0 at the core and +1 in the perfect crystal. In r²SCAN the clean cell would itself take up charge at that Fermi level, so the neutral line isn't the true reference there.", "r²SCAN": 1.48, "HSE06": 1.56, "dielectric-dependent r²SCAN hybrid": 1.48}, {"member": "Lomer edge dislocation", "note": "Its charge is 0 at the core and +1 in the perfect crystal. Its record lists doubts.", "r²SCAN": 1.29, "HSE06": 1.32, "dielectric-dependent r²SCAN hybrid": 1.27}, {"member": "perfect screw dislocation (glide set)", "note": "Its charge is 0 at the core and +1 in the perfect crystal. Its record lists doubts.", "r²SCAN": 1.34, "HSE06": 1.42, "dielectric-dependent r²SCAN hybrid": 1.39}], "agreement": {"margin": 0.03, "all methods": {"on_each_member's_sign": {"agree": 8, "disagree": 0}, "on_each_pair's_order": {"agree": 22, "disagree": 0, "too_close_to_tell": 6}}, "HSE06 against r²SCAN": {"on_each_member's_sign": {"agree": 8, "disagree": 0}, "on_each_pair's_order": {"agree": 23, "disagree": 0, "too_close_to_tell": 5}, "mean_difference": 0.0263, "mean_absolute_difference_as_percent_of_the_mean_size": 4.2, "mean_absolute_difference_in_changes_between_members_as_percent_of_their_mean_size": 36.3}, "dielectric-dependent r²SCAN hybrid against r²SCAN": {"on_each_member's_sign": {"agree": 8, "disagree": 0}, "on_each_pair's_order": {"agree": 25, "disagree": 0, "too_close_to_tell": 3}, "mean_difference": 0.015, "mean_absolute_difference_as_percent_of_the_mean_size": 1.8, "mean_absolute_difference_in_changes_between_members_as_percent_of_their_mean_size": 15.8}}}]}